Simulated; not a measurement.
{"formula": "NbNi14Al", "space_group": "P4/mmm", "property": "magnetic moments under pressure", "method": {"name": "r²SCAN, from cells of slightly less and more volume with the shape and atoms relaxed, at 0 K", "program": "dft", "known_error": "In our tests of r²SCAN on three strongly magnetic metals, the net moment's fall with pressure was within 12% of the measured one in two of them, but three times too small in YFe₂, and in 29 crystals whose d ln m/d ln V was 1 or more, another meta-GGA found no magnetic order in half, and typically differed by a factor of two in the rest."}, "notes": ["The remaining notes are on the crystal's structure and ground state.", "r²SCAN can give a metal moments that are too large, or that the real one lacks, and can choose the wrong order."], "caution": "Some of these results are doubtful; see the notes after them.", "values": {"log_moment_slope_with_log_volume": 1.06, "hydrostatic_bulk_modulus_GPa": 215}, "structure": {"cell": {"a": 5.003, "c": 7.052}, "sites": [["Nb", "1a", 0, 0, 0], ["Ni", "1b", 0, 0, 0.5], ["Ni", "1d", 0.5, 0.5, 0.5], ["Ni", "2e", 0, 0.5, 0.5], ["Ni", "2f", 0, 0.5, 0], ["Ni", "8r", 0.2525, 0.2525, 0.2574], ["Al", "1c", 0.5, 0.5, 0]], "relaxed_in": "r²SCAN", "starting_structure": "a calculated one from the Alexandria database"}, "ground_state": {"method": "r²SCAN", "program": "dft", "energy_above_hull_meV_per_atom": 47, "magnetic_order": "ferromagnetic"}, "notes_on_the_results": {"notes": ["With 2% less and more volume (steps of 0.02 in ln V), and the shape and atoms relaxed, in the same magnetic order, the pressure changes by +4.50 and −4.10 GPa, which is a bulk modulus of 215 GPa. Each 1% of volume changes a by 0.34% and c by 0.32%.", "The integral of the spin density's size, which is 0.53 μB per atom, changes by −2.20% when squeezed and by +2.05% when stretched, so d ln m/d ln V is 1.06. The net moment changes by −0.101 and +0.085 μB per formula unit.", "Its elastic constants didn't settle whether the structure is mechanically stable, and these results are for it with its symmetry kept."]}, "run_times": {"this_property": ["r²SCAN relaxation in a fixed cell, 5 runs (16 atoms, 490 k-points, spin-polarised): from 34 s (1 step) to 86 s (3 steps) on 16 vCPUs (Intel Xeon), summing to 5.1 min."]}}